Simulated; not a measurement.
{"formula": "Cs2HgSn3S8", "space_group": "P2_12_12_1", "property": "Mössbauer parameters", "of": {"nucleus": "119Sn"}, "method": {"name": "r²SCAN+rVV10", "program": "dft", "known_error": "In our tests its isomer shifts missed 27 measured ones by 0.12 mm/s on average, and its splittings were typically a quarter off, and too large for tin(II)."}, "notes": ["The parameters are for atoms at rest. Velocities are for the γ ray of 23.87 keV. The splitting has the sign of eQVzz, for the excited level's tabulated quadrupole moment Q of −132 mb (Stone, IAEA, INDC(NDS)-0833, 2021). A site's number counts its element's sites in the structure's order.", "The isomer shift is against CaSnO₃ or SnO₂, from the density at the nucleus by a straight line that is fitted to the measured shifts of 27 sites. How well it ranks similar crystals hasn't been tested.", "Spin–orbit coupling is left out, which can move the gradients at and beside Hg and Sn. In our tests it moved some heavy elements' by next to nothing, and Bi's in Bi₂Se₃ by over half.", "Where the asymmetry is near 1, the signs and Vzz's axis say little.", "The remaining notes are on the crystal's structure and ground state.", "The gap in r²SCAN+rVV10 is typically 20 to 30% too narrow, by our tests."], "values": {"sites": {"Sn1": {"isomer_shift_mm_per_s": 1.33, "quadrupole_splitting_mm_per_s": 0.88, "Vzz_1e21_V_per_m2": -9.52, "asymmetry": 0.86, "Vzz_axis": "along a"}, "Sn2": {"isomer_shift_mm_per_s": 1.36, "quadrupole_splitting_mm_per_s": 0.84, "Vzz_1e21_V_per_m2": -9.3, "asymmetry": 0.74, "Vzz_axis": "towards a neighbouring S"}, "Sn3": {"isomer_shift_mm_per_s": 1.36, "quadrupole_splitting_mm_per_s": 1.11, "Vzz_1e21_V_per_m2": -11.7, "asymmetry": 0.95, "Vzz_axis": "towards a neighbouring S"}}, "mean_isomer_shift_mm_per_s": 1.35}, "structure": {"cell": {"a": 7.676, "b": 12.216, "c": 17.966}, "sites": [["Cs", "4a", 0.2353, 0.1836, 0.1594], ["Cs", "4a", 0.2468, 0.1297, 0.5515], ["Hg", "4a", 0.0262, 0.9956, 0.3488], ["Sn", "4a", 0.0147, 0.4787, 0.653], ["Sn", "4a", 0.2318, 0.4242, 0.9845], ["Sn", "4a", 0.2364, 0.4487, 0.322], ["S", "4a", 0.0059, 0.1013, 0.7385], ["S", "4a", 0.0018, 0.614, 0.5518], ["S", "4a", 0.0246, 0.8815, 0.2283], ["S", "4a", 0.0334, 0.8687, 0.4617], ["S", "4a", 0.2305, 0.8625, 0.8528], ["S", "4a", 0.2316, 0.6282, 0.1594], ["S", "4a", 0.2365, 0.6178, 0.9506], ["S", "4a", 0.2421, 0.6422, 0.3575]], "relaxed_in": "r²SCAN+rVV10", "starting_structure": "a measured one from the Crystallography Open Database"}, "ground_state": {"method": "r²SCAN+rVV10", "program": "dft", "energy_above_hull_meV_per_atom": 3, "magnetic_order": "none"}, "notes_on_the_results": {"notes": ["By Löwdin's projections, Sn1's valence shell holds 1.16 s and 2.00 p electrons, of which the p orbital along the axis of Vzz holds 0.69 electrons, and the two across it 0.66 each on average; Sn2's valence shell holds 1.17 s and 1.98 p electrons, of which the p orbital along the axis of Vzz holds 0.68 electrons, and the two across it 0.65 each on average; Sn3's valence shell holds 1.16 s and 1.97 p electrons, of which the p orbital along the axis of Vzz holds 0.69 electrons, and the two across it 0.64 each on average. These counts move charge from anions to cations, so they compare only between sites with like neighbours, and to about 0.03 electron. In our tests an imbalance of under 0.2 electron followed the gradient poorly. In a few test crystals an s electron was worth about +3.6 mm/s of shift, and a p electron −0.4."]}, "run_times": {"this_property": ["r²SCAN+rVV10 single point with electric field gradients (56 atoms, 45 k-points): 1.7 min on 16 vCPUs (Intel Xeon).", "r²SCAN+rVV10 single point (56 atoms, 45 k-points): 4.6 min on 16 vCPUs (Intel Xeon).", "Together these used 1.7 vCPU-hours."]}}